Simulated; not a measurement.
{"formula": "Hf2NbVGe2", "space_group": "Immm", "property": "plasma frequency and Fermi velocity", "method": {"name": "r²SCAN", "program": "The DFT code and BoltzTraP2 26.3.1", "known_error": "In our tests on 28 metals, its plasma frequencies missed the measured ones by 13% in the median and were mostly too high, most of all in the magnets Fe and FeSn, at 1.7 and 2.6 times the measured."}, "notes": ["BoltzTraP2 interpolated the bands from 322 irreducible k-points. The sums over the Fermi surface are at 300 K, without spin–orbit coupling. The plasma frequency is Drude's, unscreened. All electrons are taken to have one mean free path λ, which isn't calculated. Correlations that make electrons heavier are left out."], "values": {"plasma_frequency_eV": 4.06, "rms_fermi_velocity_1e5_m_per_s": 5.09, "resistivity_times_mean_free_path_1e-16_ohm_m2": 16.0, "lowest_plasma_frequency_eV": 3.44, "highest_plasma_frequency_eV": 4.47, "resistivity_times_mean_free_path_along_best_axis_1e-16_ohm_m2": 13.8, "resistivity_times_mean_free_path_along_worst_axis_1e-16_ohm_m2": 21.6}, "structure": {"cell": {"a": 3.65, "b": 3.886, "c": 14.625}, "sites": [["Hf", "4i", 0, 0, 0.1775], ["Nb", "2b", 0, 0.5, 0.5], ["V", "2d", 0.5, 0, 0.5], ["Ge", "4i", 0, 0, 0.3679]], "relaxed_in": "r²SCAN", "starting_structure": "a calculated one from the Open Quantum Materials Database"}, "ground_state": {"method": "r²SCAN", "program": "dft", "energy_above_hull_meV_per_atom": 3, "magnetic_order": "none"}, "notes_on_the_results": {"notes": ["The plasma frequency is 4.47 eV along a, 4.21 along b and 3.44 along c, with a root mean square of 4.06. On their own k-mesh, these sums have 0.42 states per eV and atom at the Fermi level.", "The resistivity times λ is 13.8 × 10⁻¹⁶ Ω m² along a, 14.4 along b and 21.6 along c, with a harmonic mean of 16.0."]}, "run_times": {"this_property": ["r²SCAN single point with band energies (6 atoms, 480 k-points, bands at 130 k-points): 19 s on 4 vCPUs (AMD EPYC).", "r²SCAN single point with band energies, 2 runs (6 atoms, 480 k-points): 10 s (bands at 322 k-points) and 10 s (bands at 320 k-points) on 16 vCPUs (AMD EPYC).", "BoltzTraP2, band interpolation and Boltzmann transport, 2 runs (6 atoms, 5 bands): 5 s (322 irreducible k-points) and 6 s (130 irreducible k-points) on 4 vCPUs (Intel Xeon).", "Together these used 7.3 vCPU-minutes."]}}